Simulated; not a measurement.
{"material": "amorphous SiO₂/largely crystalline HfO₂ with an oxide layer of 50% C and 50% Sr", "family": "dipole layers between amorphous silica and largely crystalline hafnia", "design": {"dopant": "C", "codopant": "Sr", "share": 50}, "added_cations_1e14_per_cm2": {"C": 3.63, "Sr": 3.63}, "method": "Learned potentials made this structure. NEP89 quenched the two films, and PET-MAD relaxed them, and then, with every mass set to 25 u, melted the middle of the stack at 5000 K, held it at 3200 K for 4.5 ps, cooled it to 1400 K in 9 ps and then to 100 K, and relaxed it. r²SCAN at 500 eV (PAW, Γ point, dipole correction) then relaxed it for up to 12 steps, towards 0.12 eV/Å. Atoms tagged 0 stayed where the potentials put them, and those tagged 2 moved as one body. The undoped stacks' and crystalline oxides' values were calculated beforehand in the DFT code, with the same PAW files. A threshold shift is the vacuum step of a blank, which is the same stack with a layer of HfO₂, less this stack's. In trials with C alone, no chain of bonds joined the silica to the hafnia in 12 of 16 cells. The shift of such a cell is that of two separate faces with the oxide between them, and not of a bonded gate stack. About half of the carbon was free CO₂.", "check_against_measurements": "This method missed its check: for six elements, differences between mean shifts were 0.32 V off, where 0.25 was allowed and predicting no change gives 0.44. That supports a large change's direction, and not its size. The other quantities are unchecked. No measured shift was compared for C. Measured with Sr alone, in other stacks: the most negative of five caps of unknown dose (Kirsch et al., Applied Physics Letters, 2008), whose shifts were 0.25 to 0.6 V in size (Sivasubramani et al., VLSI Symposium 2007).", "limits": "There is no silicon channel, gate metal or fixed charge, and the layer was put at the interface by hand. The potentials have no explicit long-range electrostatics. PET-MAD's energies favour large dipoles more than r²SCAN's do, so it probably exaggerates differences between layers. The slab's free faces can set its gap. The melt's height is fixed by an assumed volume for each oxide, which the added thickness mostly repeats.", "note": "This is one small glass. Its step scatters from glass to glass by 0.6 to 1.2 V, depending on the layer, so only the mean of many is a prediction. A state's shares are as the DFT code divides it among the atoms, and another division would give other shares.", "zero_of_the_shifts": "The blank only adds HfO₂ to HfO₂, which should shift nothing, yet its vacuum step lies 0.26 ± 0.05 V from that of the stack with no layer, for an unknown cause. So the zero of these shifts is unsure by about that much, and those from the blank were mostly more negative than the measured ones.", "threshold_shift_of_all_cells_V": {"mean": -0.908, "standard_error": 0.102, "cells": 125, "mean_from_the_stack_with_no_layer": -0.639}, "r2SCAN": {"vacuum_step_hafnia_less_silica_eV": -2.617, "slab_gap_eV": 2.559, "highest_filled_state_shares": {"O": 0.94, "Si": 0.06, "Hf": 0.0, "Sr": 0.0, "C": 0.0}, "lowest_empty_state_shares": {"O": 0.48, "Si": 0.0, "Hf": 0.52, "Sr": 0.0, "C": 0.0}, "threshold_shift_V": 0.618, "largest_force_left_eV_per_angstrom": 0.113, "dopants": {"C": {"effective_coordination_number": 2.64, "oxygen_bond_angstrom": 1.249, "share_of_its_oxygens_on_Si": 0.0, "share_of_its_oxygens_on_Hf": 0.55}, "Sr": {"effective_coordination_number": 5.62, "oxygen_bond_angstrom": 2.537, "share_of_its_oxygens_on_Si": 0.29, "share_of_its_oxygens_on_Hf": 0.57}}, "Si_O_Si_bridges": 46, "oxygens_on_one_Si": 4, "O_O_bonds": 0}, "HSE06_on_that_structure": {"vacuum_step_hafnia_less_silica_eV": -2.796, "slab_gap_eV": 3.531}, "structure_from_the_learned_potentials": {"cell_angstrom": [10.5, 10.5, 30.0], "elements": "O O O O Si O O Si O O O Si O O Si O O Si O O O O O O O O O O Si O Si O Si O O Si O Si O O O O Si O Si O O Si O O Si Si Si O O Si O O O O O Si Si O Si Si O Si Si Si O O O O O O O O O O O Hf Hf O Hf Hf O O O O O O O O O O O O O Hf O Hf O Hf O O O Hf O O O O Hf O O O O O Hf O Hf O Hf Hf Hf Hf Hf Hf Hf Hf O O O Hf Hf O O Hf O O O Hf O Hf O Sr O O Sr Sr O O C O C O O Sr O O C O O C", "tags": "10111101010011110011001101001001100010001001010101010111000000010100100111211111222121211122212122222212121112221111221211211111212212222222111211111111111111111111", "positions_angstrom": [[1.301, 2.051, 9.915], [8.316, 8.392, 5.578], [5.195, 4.109, 11.798], [0.042, 8.999, 12.198], [1.45, 2.141, 11.521], [8.103, 2.159, 11.881], [6.318, 6.711, 5.4], [4.364, 2.61, 11.618], [1.421, 1.264, 5.654], [6.785, 0.547, 10.263], [6.534, 1.057, 6.079], [5.37, 5.598, 6.091], [4.659, 9.49, 10.509], [4.421, 5.109, 9.657], [9.036, 8.947, 12.781], [0.203, 2.884, 12.221], [9.181, 1.003, 5.72], [1.27, 0.757, 8.951], [9.55, 0.478, 10.379], [1.657, 0.612, 12.109], [0.269, 9.429, 5.854], [5.67, 9.144, 5.886], [8.65, 4.401, 12.953], [3.347, 7.469, 9.272], [2.613, 5.385, 7.695], [6.748, 6.086, 10.798], [7.86, 4.992, 8.256], [8.038, 2.604, 7.436], [5.228, 5.543, 10.991], [3.978, 0.631, 5.854], [2.709, 4.539, 6.31], [9.251, 6.311, 10.047], [3.747, 8.147, 10.707], [3.137, 3.019, 6.608], [5.168, 0.045, 8.152], [8.206, 8.943, 8.479], [1.378, 9.864, 9.79], [0.126, 0.5, 6.237], [1.202, 4.577, 5.718], [2.591, 0.856, 8.024], [4.938, 1.723, 12.797], [9.595, 8.329, 7.9], [6.825, 8.054, 6.161], [4.471, 6.91, 11.546], [2.78, 1.459, 6.523], [4.51, 1.741, 10.21], [8.992, 4.563, 5.916], [8.04, 7.073, 10.764], [10.44, 6.802, 5.926], [8.404, 7.47, 12.321], [10.389, 5.257, 6.399], [1.275, 9.693, 11.4], [3.793, 6.082, 8.535], [8.974, 8.787, 14.402], [9.295, 3.804, 10.235], [8.189, 0.687, 11.098], [3.939, 5.173, 5.423], [8.042, 10.459, 7.913], [7.034, 8.044, 7.79], [0.086, 0.824, 7.85], [4.993, 6.322, 7.492], [9.786, 8.22, 6.284], [7.77, 4.099, 6.906], [7.945, 8.529, 10.034], [9.235, 4.966, 9.125], [5.272, 0.349, 9.761], [6.305, 4.276, 6.248], [5.329, 0.082, 6.529], [9.201, 3.391, 11.826], [7.97, 1.132, 6.801], [10.423, 5.112, 8.033], [2.507, 8.61, 11.664], [7.852, 5.249, 19.23], [9.674, 3.714, 20.975], [5.818, 7.003, 24.546], [6.91, 7.662, 19.12], [7.741, 2.224, 19.792], [10.321, 1.66, 18.841], [4.666, 10.365, 20.934], [8.202, 0.122, 17.312], [8.58, 1.752, 22.784], [1.86, 8.748, 24.172], [4.447, 10.5, 23.073], [3.361, 10.127, 16.544], [9.694, 3.502, 23.073], [5.944, 1.45, 20.397], [5.859, 5.246, 22.59], [8.079, 7.255, 16.871], [2.089, 9.024, 19.259], [2.95, 5.113, 16.353], [8.26, 6.998, 24.599], [3.008, 10.499, 24.597], [3.331, 5.25, 22.785], [5.982, 8.712, 15.882], [0.567, 7.001, 24.544], [5.035, 1.3, 18.675], [5.818, 3.499, 24.548], [0.61, 8.748, 22.587], [3.008, 3.499, 24.6], [1.86, 5.249, 24.172], [8.259, 10.499, 24.597], [7.112, 8.748, 24.174], [1.77, 6.948, 20.693], [1.86, 1.747, 24.173], [9.7, 7.02, 20.906], [0.608, 5.25, 22.586], [2.483, 1.108, 19.971], [0.468, 8.661, 20.475], [4.593, 7.177, 20.895], [3.331, 1.751, 22.784], [8.582, 8.749, 22.784], [8.58, 5.25, 22.782], [7.566, 4.055, 20.599], [5.555, 3.436, 20.642], [3.472, 7.642, 14.314], [5.736, 3.613, 16.135], [8.259, 3.501, 24.6], [5.858, 1.741, 22.591], [6.024, 7.338, 17.268], [0.608, 1.74, 22.588], [3.266, 7.394, 19.426], [10.153, 0.03, 20.939], [7.111, 1.748, 24.175], [5.926, 8.756, 20.482], [3.476, 0.044, 18.649], [8.849, 6.968, 18.704], [0.848, 1.977, 20.445], [0.616, 5.284, 20.374], [4.445, 3.5, 23.077], [7.647, 9.766, 15.67], [3.008, 6.999, 24.598], [5.859, 8.747, 22.59], [4.725, 8.798, 18.758], [9.697, 0.0, 23.071], [7.111, 5.249, 24.175], [3.331, 8.749, 22.783], [0.568, 3.501, 24.542], [4.446, 7.001, 23.074], [5.818, 0.0, 24.546], [0.567, 10.5, 24.544], [1.807, 3.727, 20.235], [8.849, 0.411, 19.118], [10.479, 5.87, 18.603], [9.697, 7.0, 23.071], [6.752, 0.627, 14.76], [3.783, 3.399, 18.461], [2.606, 1.52, 17.311], [2.866, 1.25, 15.08], [8.648, 6.231, 14.545], [4.541, 10.237, 14.076], [5.54, 5.237, 17.661], [2.734, 5.614, 18.521], [2.463, 7.083, 14.203], [9.627, 8.882, 18.985], [5.846, 4.801, 16.461], [7.25, 10.283, 20.339], [2.797, 3.004, 11.808], [6.7, 2.836, 13.884], [1.442, 6.546, 14.105], [6.274, 5.754, 15.666], [2.912, 0.836, 16.237], [3.703, 7.076, 17.235], [8.036, 10.121, 12.37], [3.106, 5.894, 17.264]]}, "structure_after_r2SCAN": {"cell_angstrom": [10.5, 10.5, 30.0], "elements": "O O O O Si O O Si O O O Si O O Si O O Si O O O O O O O O O O Si O Si O Si O O Si O Si O O O O Si O Si O O Si O O Si Si Si O O Si O O O O O Si Si O Si Si O Si Si Si O O O O O O O O O O O Hf Hf O Hf Hf O O O O O O O O O O O O O Hf O Hf O Hf O O O Hf O O O O Hf O O O O O Hf O Hf O Hf Hf Hf Hf Hf Hf Hf Hf O O O Hf Hf O O Hf O O O Hf O Hf O Sr O O Sr Sr O O C O C O O Sr O O C O O C", "tags": "10111101010011110011001101001001100010001001010101010111000000010100100111211111222121211122212122222212121112221111221211211111212212222222111211111111111111111111", "positions_angstrom": [[1.334, 2.028, 9.94], [8.316, 8.392, 5.578], [5.209, 4.088, 11.791], [0.058, 8.881, 11.973], [1.494, 2.082, 11.541], [8.146, 2.146, 11.858], [6.318, 6.711, 5.4], [4.422, 2.565, 11.639], [1.421, 1.264, 5.654], [6.8, 0.533, 10.263], [6.534, 1.057, 6.079], [5.37, 5.598, 6.091], [4.711, 9.47, 10.523], [4.414, 5.103, 9.661], [9.118, 8.927, 12.673], [0.245, 2.836, 12.222], [9.181, 1.003, 5.72], [1.27, 0.757, 8.951], [9.553, 0.446, 10.353], [1.635, 0.544, 12.109], [0.269, 9.429, 5.854], [5.67, 9.144, 5.886], [8.743, 4.401, 12.873], [3.375, 7.47, 9.274], [2.613, 5.385, 7.695], [6.76, 6.055, 10.793], [7.86, 4.992, 8.256], [8.038, 2.604, 7.436], [5.236, 5.522, 10.984], [3.978, 0.631, 5.854], [2.709, 4.539, 6.31], [9.26, 6.291, 10.071], [3.795, 8.127, 10.703], [3.137, 3.019, 6.608], [5.168, 0.045, 8.152], [8.206, 8.943, 8.479], [1.422, 9.85, 9.747], [0.126, 0.5, 6.237], [1.202, 4.577, 5.718], [2.591, 0.856, 8.024], [5.09, 1.701, 12.789], [9.595, 8.329, 7.9], [6.825, 8.054, 6.161], [4.508, 6.898, 11.558], [2.78, 1.459, 6.523], [4.524, 1.71, 10.225], [8.992, 4.563, 5.916], [8.037, 7.055, 10.76], [10.44, 6.802, 5.926], [8.402, 7.468, 12.316], [10.389, 5.257, 6.399], [1.33, 9.641, 11.34], [3.793, 6.082, 8.535], [9.325, 8.85, 14.281], [9.348, 3.769, 10.192], [8.204, 0.68, 11.081], [3.939, 5.173, 5.423], [8.042, 10.459, 7.913], [7.034, 8.044, 7.79], [0.086, 0.824, 7.85], [4.993, 6.322, 7.492], [9.786, 8.22, 6.284], [7.77, 4.099, 6.906], [7.937, 8.509, 10.032], [9.235, 4.966, 9.125], [5.289, 0.332, 9.754], [6.305, 4.276, 6.248], [5.329, 0.082, 6.529], [9.264, 3.356, 11.773], [7.97, 1.132, 6.801], [10.423, 5.112, 8.033], [2.554, 8.581, 11.647], [8.704, 5.027, 19.417], [10.643, 3.342, 20.909], [6.86, 6.624, 24.463], [7.895, 7.48, 19.002], [8.651, 1.958, 19.796], [11.204, 1.251, 18.747], [5.626, 10.021, 20.86], [8.914, -0.14, 17.308], [9.622, 1.372, 22.7], [2.902, 8.369, 24.089], [5.489, 10.121, 22.99], [4.169, 9.943, 16.52], [10.736, 3.122, 22.99], [6.89, 1.137, 20.326], [6.901, 4.867, 22.507], [8.909, 6.756, 16.795], [3.06, 8.642, 19.172], [3.71, 5.205, 15.912], [9.302, 6.618, 24.515], [4.05, 10.12, 24.513], [4.373, 4.871, 22.701], [6.822, 8.564, 15.798], [1.609, 6.622, 24.461], [5.93, 1.012, 18.632], [6.86, 3.12, 24.464], [1.652, 8.368, 22.504], [4.05, 3.12, 24.517], [2.902, 4.87, 24.089], [9.301, 10.12, 24.513], [8.154, 8.369, 24.09], [2.738, 6.529, 20.51], [2.902, 1.368, 24.089], [10.705, 6.669, 20.847], [1.65, 4.871, 22.503], [3.36, 0.683, 20.01], [1.443, 8.292, 20.373], [5.566, 6.816, 20.78], [4.373, 1.371, 22.7], [9.624, 8.369, 22.7], [9.622, 4.871, 22.699], [8.451, 3.753, 20.7], [6.399, 3.092, 20.684], [3.354, 7.871, 14.349], [6.281, 3.447, 16.296], [9.301, 3.122, 24.516], [6.9, 1.362, 22.507], [6.906, 7.196, 17.19], [1.65, 1.361, 22.505], [4.232, 7.009, 19.272], [11.107, -0.355, 20.866], [8.153, 1.368, 24.091], [6.862, 8.424, 20.401], [4.386, -0.257, 18.631], [9.734, 6.61, 18.583], [1.736, 1.623, 20.335], [1.512, 4.909, 20.247], [5.487, 3.121, 22.993], [8.174, 9.955, 15.556], [4.05, 6.62, 24.514], [6.901, 8.368, 22.506], [5.669, 8.496, 18.676], [10.739, -0.379, 22.988], [8.153, 4.87, 24.091], [4.373, 8.37, 22.7], [1.61, 3.122, 24.459], [5.488, 6.622, 22.99], [6.86, -0.379, 24.462], [1.609, 10.12, 24.461], [2.714, 3.366, 20.027], [9.752, -0.006, 19.047], [11.321, 5.449, 18.503], [10.739, 6.621, 22.988], [7.065, 0.789, 14.851], [4.726, 3.163, 18.468], [3.446, 1.298, 17.414], [3.358, 1.037, 15.169], [9.155, 6.182, 14.386], [5.044, 10.163, 13.975], [6.423, 5.13, 17.749], [3.602, 5.347, 18.163], [2.377, 7.259, 14.267], [10.587, 8.511, 18.878], [6.531, 4.644, 16.535], [8.191, 9.966, 20.307], [2.851, 2.903, 11.882], [6.784, 2.997, 13.84], [1.383, 6.659, 14.21], [6.882, 5.514, 15.628], [3.618, 0.634, 16.3], [4.628, 6.928, 17.077], [8.068, 10.103, 12.366], [3.954, 5.784, 16.94]]}, "run_times": ["melt and quench of 2 cells with the learned potential PET-MAD, 64 runs (164 atoms): 3,120 to 6,365 s each on 4 vCPUs (AMD EPYC, Intel Xeon).", "r²SCAN relaxation, 126 runs (164 atoms): 110 to 1,113 s each on 16 vCPUs (AMD EPYC, Intel Xeon).", "HSE06 single point, 4 runs (164 atoms): 417 to 576 s each on 16 vCPUs (AMD EPYC)."]}